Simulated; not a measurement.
{"formula": "Rb2SrPbF6", "space_group": "Fm-3m", "property": "refractive index and optical absorption", "method": {"name": "r²SCAN by independent particles, moved to HSE06's gap, without excitons, local fields, phonons or spin–orbit coupling", "program": "dft", "known_error": "In our tests on 54 crystals with direct gaps over 1.2 eV, it missed the refractive index measured below the gap by 3% on average, while Abbe numbers were about a quarter too high, and absorption near the edge was often only half the measured."}, "notes": ["The onsets share the error of HSE06's gap. In our tests on ten halides of Tl or Pb, HSE06 without spin–orbit coupling missed the measured gap by 0.3 eV on average, either way.", "In our tests on five halides of Tl or Pb, HSE06's gap with the coupling was 0.4 to 1.0 eV narrower than the measured one.", "The remaining notes are on the crystal's structure and ground state.", "Without spin–orbit coupling, the gap in r²SCAN of a halide of Tl or Pb is typically about 10% too narrow.", "With spin–orbit coupling a gap in r²SCAN is usually too narrow, so it needn't be nearer the real one than the gap without."], "caution": "Some of these results are doubtful; see the notes after them.", "values": {"refractive_index_at_long_wavelengths": 1.51, "electronic_permittivity": 2.29, "refractive_index_at_589_nm": 1.53, "abbe_number": 45, "onset_of_direct_absorption_at_1_per_μm_eV": 5.99, "onset_above_band_gap_eV": 0.13, "onset_of_direct_absorption_at_10_per_μm_eV": 6.04, "direct_absorption_at_589_nm_per_μm": 0, "efficiency_of_an_ideal_solar_cell_0.5_μm_thick_by_direct_absorption_percent": 0.0}, "structure": {"cell": {"a": 9.526}, "sites": [["Rb", "8c", 0.25, 0.25, 0.25], ["Sr", "4a", 0, 0, 0], ["Pb", "4b", 0.5, 0.5, 0.5], ["F", "24e", 0.2477, 0, 0]], "relaxed_in": "r²SCAN", "starting_structure": "a calculated one from the Alexandria database"}, "ground_state": {"method": "r²SCAN", "program": "dft", "energy_above_hull_meV_per_atom": 79, "magnetic_order": "none"}, "notes_on_the_results": {"notes": ["Every transition is moved up by 0.81 eV, which makes the least direct gap 5.99 eV, as in HSE06. The band gap in HSE06 is 5.86 eV, and without phonons nothing is absorbed between the two.", "The transition across r²SCAN's least direct gap, at L, is allowed: its Kane energy 2|p|²/m is 1.67 eV, as a mean over polarisations.", "Up to 13 eV, the mean ε₂, smoothed by 0.1 eV, has 5 peaks, of which the lowest in energy and the most prominent are 1.7 at 6.2 eV, 2.8 at 7.1 eV, 3.0 at 9.3 eV and 1.6 at 11.6 eV.", "Spin–orbit coupling, which is left out, narrows the least direct gap by 0.40 eV, and may move the onsets by as much."]}, "run_times": {"this_property": ["HSE06 single point with band energies (10 atoms, 3×3×3 k-mesh, bands at 4 k-points): 16 s on 16 vCPUs (Intel Xeon).", "r²SCAN single point with independent-particle optics (10 atoms, 5×5×5 k-mesh, 89 bands, k·p interpolation between the k-points): 28 s on 4 vCPUs (Intel Xeon).", "r²SCAN single point with independent-particle optics (10 atoms, 5×5×5 k-mesh, 1 k-point for the optics, 30 empty bands): 8 s on 4 vCPUs (Intel Xeon).", "Together these used 6.7 vCPU-minutes."]}}